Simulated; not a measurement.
{"formula": "Y2(CN2)3", "space_group": "R-3c", "property": "point defect", "of": {"defect": "N vacancy"}, "method": {"name": "HSE06 supercell at one k-point, with the atoms held where r²SCAN left them after a search in PBEsol, and corrected for its size", "program": "VASP 6.6.1, with our DFT code for the band gap and the permittivities, and pydefect 0.10.1 for the correction", "known_error": "Seven anion vacancies' levels were 0.5 eV from measured ones on average."}, "notes": ["Charges from +3 to −3 were calculated, in a supercell of 66 atoms whose images lie 10.6 Å apart. There, at one mean-value k-point, away from Γ, VASP relaxed 13 defect structures with PBEsol, and then, with r²SCAN, the best at each charge that the defect held. A relaxation stops, often at its first step in the second functional, once it is predicted to gain under 4 meV more in the first or 8 meV in the second, and that gain is counted. One that runs out of steps may have up to 50 meV left. The size correction (after Kumagai and Oba) uses a static permittivity of 6.0 to 12.7 by axis.", "Each charge's spin was chosen at a k-point that splits degenerate levels, and in PBEsol unless another came close there, so a higher one may be the true one.", "The remaining notes are on the crystal's structure and ground state.", "The gap in r²SCAN is typically 20 to 30% too narrow, by our tests."], "caution": "Some of these results are doubtful; see the notes after them.", "values": {"host_band_gap_eV": 5.22, "stable_charges": [1, 0, -1, -2, -3], "transition_levels": [{"charges": "+1/0", "above_valence_band_eV": 3.97, "below_conduction_band_eV": 1.25}, {"charges": "0/-1", "above_valence_band_eV": 4.47, "below_conduction_band_eV": 0.75}, {"charges": "-1/-2", "above_valence_band_eV": 4.99, "below_conduction_band_eV": 0.23}, {"charges": "-2/-3", "above_valence_band_eV": 5.2, "below_conduction_band_eV": 0.03}]}, "structure": {"cell": {"a": 6.451, "c": 29.738}, "sites": [["Y", "12c", 0, 0, 0.1635], ["C", "18e", 0.2926, 0, 0.25], ["N", "36f", 0.0065, 0.4143, 0.9553]], "relaxed_in": "r²SCAN", "starting_structure": "a calculated one from the Materials Project"}, "ground_state": {"method": "r²SCAN", "program": "our DFT code", "energy_above_hull_meV_per_atom": 7, "magnetic_order": "none"}, "notes_on_the_results": {"notes": ["VASP then ran HSE06 on five of the defect's structures and on the perfect cell, with the atoms held. Those are the states that were stable in r²SCAN or might become so, and the hybrid hasn't tested any other charge. The valence-band top is the perfect cell's highest level, moved by r²SCAN's step from its k-point to the true top, and the gap of 5.2 eV is HSE06's by our DFT code.", "As the Fermi level rises through the gap, the defect's charge goes from +1 to 0, then −1, then −2, then −3. (+1/0) lies 3.97 eV above the valence-band top and 1.25 eV below the conduction-band bottom. (0/−1) lies 4.47 eV above the valence-band top and 0.75 eV below the conduction-band bottom. (−1/−2) lies 4.99 eV above the valence-band top and 0.23 eV below the conduction-band bottom. (−2/−3) lies 5.20 eV above the valence-band top and 0.03 eV below the conduction-band bottom.", "Counting from the valence-band top, the study from r²SCAN's energies, in the same gap, has (+1/0) at 3.79 eV; (0/−1) at 4.26 eV; (−1/−2) at 4.89 eV; (−2/−3) at 5.07 eV.", "At a charge of +1, its nearest C (at first 1.22 Å away) moves about 0.4 Å inwards. At a charge of 0, with one unpaired electron and 82% of the atoms' spin on two Y, one N and one C, its nearest C (at first 1.22 Å away) moves about 0.2 Å inwards. At a charge of −1, with two unpaired electrons and 77% of the atoms' spin on two Y, one C and one N, its nearest C (at first 1.22 Å away) moves about 0.4 Å inwards. At a charge of −2, with one unpaired electron and 85% of the atoms' spin on three Y, one C and one N, its nearest C (at first 1.22 Å away) moves about 0.25 Å inwards. At a charge of −3, its nearest C (at first 1.22 Å away) moves about 0.15 Å inwards.", "That near the conduction-band bottom, and at so high a charge, (−1/−2) and (−2/−3) may not lie in the gap at all, given the error of the correction for the cell's size.", "The charge −2 is stable by only 0.10 eV, which is within this method's error, so it may not be stable at all. HSE06 often makes so wide a gap too narrow, by a few tenths of an eV or, in the widest, by over 2 eV, so levels may lie further from one edge or both than is given, and one just inside the true gap may be missed.", "The remaining notes are on the crystal's structure and ground state.", "The crystal lies 7 meV per atom above another structure of this formula, one built by analogy with a form of Tm₂C₃N₆, in space group C2/m."]}, "run_times": {"this_property": ["Our DFT code, r²SCAN single point (22 atoms, 36 k-points): 7 s on 4 vCPUs (AMD EPYC).", "Our DFT code, HSE06 single point with band energies (22 atoms, 25 k-points, bands at 4 k-points): 77 s on 16 vCPUs (AMD EPYC).", "Our DFT code, r²SCAN single point with band energies (22 atoms, 64 k-points, bands at 4 k-points): 10 s on 4 vCPUs (AMD EPYC).", "Our DFT code, r²SCAN DFPT Γ-point phonons, permittivity and Born charges with their ground state (22 atoms, 36 k-points, further k-points of its own for the field's response): 47 s on 16 vCPUs (Intel Xeon).", "pydefect, finite-size charge corrections, 18 runs: 2 to 3 s each on 4 vCPUs, summing to 45 s.", "Its runs, timed or not, include those on the perfect crystal, and the semilocal search for the defect's structures."]}}